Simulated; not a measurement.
{"formula": "NbC", "space_group": "Fm-3m", "property": "sound speeds, the Debye temperature, and rough estimates of the thermal conductivity", "method": {"name": "Christoffel's equation for sound, starting from the crystal as relaxed in RPBE", "program": "dft", "run_in": "RPBE", "by_quantity": ["Debye temperature, longitudinal speed of sound, transverse speed of sound: RPBE, from the elastic constants"], "in_general": "The elastic constants, from strained cells in the ground state's own method, give the speeds and the Debye temperature. Cahill's model gives the conductivity of a glass, and Slack's formula a rough one for the crystal, with no scattering calculated and the anharmonicity guessed from Poisson's ratio. In our test on 51 measured crystals, with r²SCAN's elastic constants, Slack's was typically off by a factor of 2.6, either way. The ground state's own program gives the stresses. Our own scripts fit the elastic constants to them, and apply the published formulas."}, "structure": {"cell": {"a": 4.504}, "sites": [["Nb", "4a", 0, 0, 0], ["C", "4b", 0.5, 0.5, 0.5]], "relaxed_in": "RPBE", "starting_structure": "a measured one from the Crystallography Open Database"}, "values": {"longitudinal_sound_speed_of_a_polycrystal_in_km/s": 8.53, "shear_sound_speed_of_a_polycrystal_in_km/s": 5.1, "Debye_mean_of_the_sound_speeds_in_km/s": 5.62, "highest_sound_speed_in_any_direction_in_km/s": 9.12, "lowest_sound_speed_in_any_direction_in_km/s": 4.68, "acoustic_impedance_of_a_polycrystal_in_MRayl": 65.1, "Debye_temperature_from_the_elastic_constants_in_K": 743, "least_lattice_thermal_conductivity_at_300_K_by_Cahill's_model_in_W/(m_K)": 1.49, "lattice_thermal_conductivity_at_300_K_by_Slack's_formula_in_W/(m_K)": null}, "notes_on_the_results": {"notes": ["Sound, from the elastic constants by the DFT code's RPBE: in a polycrystal 8.53 km/s lengthwise and 5.10 in shear, from a bulk modulus of 290 GPa, a shear modulus of 199 GPa and a density of 7.63 g/cm³. Its acoustic impedance is 65.1 MRayl.", "The three waves' speeds in km/s are 9.12, 4.68 and 4.68 along a. Over all directions they range from 4.68 to 9.12.", "Debye temperature: 743 K, from a mean speed of 5.62 km/s, which is over the single crystal's directions and weights the slowest waves most.", "Cahill's model gives 1.49 W/(m K) at 300 K for the conductivity that its lattice would have as a glass, which is roughly the least that it could have.", "In RPBE it is a metal, whose electrons carry and scatter heat, so Slack's estimate is left out."]}, "run_times": {"this_calculation": ["RPBE relaxation in a fixed cell for the elastic constants, 2 runs (2 atoms, 26×26×26 k-mesh, 1 step): 3 s each on 16 vCPUs."]}}